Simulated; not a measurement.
{"formula": "CaZn3Al2", "space_group": "Cmcm", "property": "plasma frequency and Fermi velocity", "method": {"name": "r²SCAN", "program": "The DFT code and BoltzTraP2 26.3.1", "known_error": "In our tests on 28 metals, its plasma frequencies missed the measured ones by 13% in the median and were mostly too high, most of all in the magnets Fe and FeSn, at 1.7 and 2.6 times the measured."}, "notes": ["BoltzTraP2 interpolated the bands from 168 irreducible k-points. The sums over the Fermi surface are at 300 K, without spin–orbit coupling. The plasma frequency is Drude's, unscreened. All electrons are taken to have one mean free path λ, which isn't calculated. Correlations that make electrons heavier are left out."], "values": {"plasma_frequency_eV": 4.13, "rms_fermi_velocity_1e5_m_per_s": 7.52, "resistivity_times_mean_free_path_1e-16_ohm_m2": 22.6, "lowest_plasma_frequency_eV": 2.68, "highest_plasma_frequency_eV": 4.9, "resistivity_times_mean_free_path_along_best_axis_1e-16_ohm_m2": 16.2, "resistivity_times_mean_free_path_along_worst_axis_1e-16_ohm_m2": 48.4}, "structure": {"cell": {"a": 9.768, "b": 8.266, "c": 5.486}, "sites": [["Ca", "4c", 0, 0.1754, 0.25], ["Zn", "4c", 0, 0.5549, 0.25], ["Zn", "8g", 0.153, 0.7901, 0.25], ["Al", "8e", 0.2807, 0, 0]], "relaxed_in": "r²SCAN", "starting_structure": "a calculated one from the Alexandria database"}, "ground_state": {"method": "r²SCAN", "program": "dft", "energy_above_hull_meV_per_atom": 78, "magnetic_order": "none"}, "notes_on_the_results": {"notes": ["The plasma frequency is 4.90 eV along c, 4.46 along b and 2.68 along a, with a root mean square of 4.13. On their own k-mesh, these sums have 0.21 states per eV and atom at the Fermi level.", "The resistivity times λ is 16.2 × 10⁻¹⁶ Ω m² along c, 19.8 along b and 48.4 along a, with a harmonic mean of 22.6."]}, "run_times": {"this_property": ["r²SCAN single point with band energies, 3 runs (12 atoms, 192 k-points): from 8 s (bands at 64 k-points) to 12 s (bands at 320 k-points) on 16 vCPUs (AMD EPYC), summing to 29 s.", "BoltzTraP2, band interpolation and Boltzmann transport, 2 runs (12 atoms, 7 bands): 6 s (64 irreducible k-points) and 7 s (168 irreducible k-points) on 4 vCPUs (AMD EPYC).", "Together these used 8.6 vCPU-minutes."]}}